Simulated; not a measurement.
{"formula": "Ba11Os4O24", "space_group": "I4_1/a", "property": "Mössbauer parameters", "of": {"nucleus": "189Os"}, "method": {"name": "r²SCAN", "program": "dft", "known_error": "These runs use the DFT code's usual PAW data, as the ground state did."}, "notes": ["The parameters are for atoms at rest. Velocities are for the γ ray of 36.2 keV. The coupling is eQVzz, for the ground level's tabulated quadrupole moment Q of +860 mb (Stone, IAEA, INDC(NDS)-0833, 2021). A site's number counts its element's sites in the structure's order.", "The hyperfine field rests on the calculated magnetic order, leaves out its orbital and dipolar parts, which can be as large, and isn't given as a value. It has hardly been tested at this nucleus, and may be several times off.", "The isomer shift is against a source of ¹⁸⁹Ir, from the density at the nucleus by a straight line that is fitted to the measured shifts of 5 sites. So few sites, none of them in an alloy, make the known error itself unsure, and three of them are complex ions, which we calculated in salts of our own choice. We haven't compared this nucleus's calculated couplings with measured ones.", "Spin–orbit coupling is left out, which can move the gradients at and beside Os. In our tests it moved some heavy elements' by next to nothing, and Bi's in Bi₂Se₃ by over half.", "The gradients are those of the magnetic state, whose order, uneven filling of the orbitals or slight distortion can give a site a gradient or an asymmetry that the structure's symmetry forbids.", "The gradient at Os depends on how its open d shell is filled, which spin–orbit coupling, left out here, can change. In our tests on four salts of Fe with nearly degenerate d orbitals, the splittings were mostly 1.6 to 3 times too large.", "A range runs over a site's atoms, which the magnetic state makes differ.", "The remaining notes are on the crystal's structure and ground state.", "The magnetic orders were compared without spin–orbit coupling, which is strong on Os, and can change which is lowest.", "r²SCAN can choose the wrong magnetic order, or give one to a crystal that really has none."], "caution": "The crystal's structure or ground state is in some doubt; see the notes after the results.", "structure": {"origin_choice": 2, "cell": {"a": 12.273, "c": 16.675}, "sites": [["Ba", "4a", 0, 0.25, 0.125], ["Ba", "8e", 0, 0.25, 0.3599], ["Ba", "16f", 0.0264, 0.0398, 0.7208], ["Ba", "16f", 0.2081, 0.0123, 0.1356], ["Os", "8c", 0, 0, 0], ["Os", "8d", 0, 0, 0.5], ["O", "16f", 0.0117, 0.489, 0.1137], ["O", "16f", 0.0696, 0.4244, 0.5812], ["O", "16f", 0.0972, 0.1179, 0.4801], ["O", "16f", 0.0973, 0.4363, 0.4238], ["O", "16f", 0.1143, 0.3844, 0.9886], ["O", "16f", 0.111, 0.1087, 0.0024]], "relaxed_in": "r²SCAN", "starting_structure": "a calculated one from the Materials Project"}, "values": {"sites": {"Os1": {"isomer_shift_mm_per_s": -1.0, "quadrupole_coupling_mm_per_s": -7.29, "Vzz_1e21_V_per_m2": -10.2, "asymmetry": {"from": 0.08, "to": 0.18}, "Vzz_axis": "towards a neighbouring O", "contact_hyperfine_field_T": null}, "Os2": {"isomer_shift_mm_per_s": -1.89, "quadrupole_coupling_mm_per_s": 15.47, "Vzz_1e21_V_per_m2": 21.7, "asymmetry": 0.22, "contact_hyperfine_field_T": null}}, "mean_isomer_shift_mm_per_s": -1.44}, "ground_state": {"method": "r²SCAN", "program": "dft", "energy_above_hull_meV_per_atom": 0, "magnetic_order": "antiferromagnetic", "kind_of_order_is_decided_in_this_method": false}, "notes_on_the_results": {"notes": ["At Os1 the calculation gives a contact hyperfine field of size 64.8 T.", "At Os2 the calculation gives a contact hyperfine field of size 32.3 to 33.6 T.", "By Löwdin's projections in the DFT code, Os1's d orbitals hold 5.61 electrons, and dxy + dx²−y² − (dxz + dyz)/2 − dz² is −0.40, with z along the axis of Vzz; Os2's d orbitals hold 5.46 electrons, and dxy + dx²−y² − (dxz + dyz)/2 − dz² is +0.40, with z along the axis of Vzz. These counts move charge from anions to cations, so they compare only between sites with like neighbours, and to about 0.03 electron. A positive imbalance makes Vzz more positive, but uneven p orbitals, which aren't counted, often outweigh it.", "The remaining notes are on the crystal's structure and ground state.", "The magnetic order is undecided, since the lowest states are too close to rank with confidence.", "The gap depends on the order: in r²SCAN and on the same k-points, another state, with a net moment of 1.0 μB per formula unit, has a gap that is 0.05 eV narrower.", "The ground state's band edges weren't searched for again with spin–orbit coupling, so its gap with that may be too wide.", "Without a U, the gap in r²SCAN of a compound with moments on an open d shell can be several times too narrow."]}, "run_times": {"this_property": ["r²SCAN single point with electric field gradients (78 atoms, 3×3×3 k-mesh, spin-polarised): 6.0 min on 16 vCPUs (Intel Xeon).", "r²SCAN single point (78 atoms, 3×3×3 k-mesh, spin-polarised): 8.4 min on 16 vCPUs (Intel Xeon).", "Together these used 3.8 vCPU-hours."]}}